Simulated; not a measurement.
{"formula": "Pd3P2S8", "space_group": "P-3m1", "property": "point defect", "of": {"defect": "Se on S's site", "site": ["S", "6i", 0.1794, 0.8206, 0.1872]}, "method": {"name": "DD-RSH-CAM supercell at one k-point, with the atoms held where r²SCAN+rVV10 left them after a search in PBEsol, and corrected for its size", "program": "VASP 6.6.1, with our DFT code for the band gap and the permittivities, and pydefect 0.10.1 for the correction", "known_error": "This sort of defect wasn't checked systematically, but donors' levels deeper than 0.1 eV were 0.4 eV from measured ones on average, and anion vacancies' 0.2 eV."}, "notes": ["Charges from +2 to −2 were calculated, in a supercell of 52 atoms whose images lie 10.0 Å apart. There, at one mean-value k-point, away from Γ, VASP relaxed 13 defect structures with PBEsol, and then, with r²SCAN+rVV10, the best at each charge that the defect held. A relaxation stops, often at its first step in the second functional, once it is predicted to gain under 4 meV more in the first or 8 meV in the second, and that gain is counted. One that runs out of steps may have up to 50 meV left. The size correction (after Kumagai and Oba) uses a static permittivity of 6.9 to 8.1 by axis. Of two sites it is on the one that is lowest at a charge of 0, by 0.12 eV in PBEsol. Its other charges were started only there, and on another site its levels may differ.", "VASP then ran DD-RSH-CAM on one of the defect's structures and on the perfect cell, with the atoms held. Those are the states that were stable in r²SCAN or might become so, and the hybrid hasn't tested any other charge. The valence-band top is the perfect cell's highest level, moved by r²SCAN's step from its k-point to the true top, and the gap of 3.3 eV is DD-RSH-CAM's by our DFT code. DD-RSH-CAM's share of exact exchange falls from 100% at short range to 16% at long range, which is the inverse of the crystal's electronic permittivity, and is half way between at 0.4 Å. Where a band edge is made of d levels whose shell isn't full, DD-RSH-CAM's gap can be far too wide: by 1 to 3 eV in the monoxides from MnO to NiO (Liu et al., 2020, J. Phys.: Condens. Matter 32, 015502). In our tests it is 0.7 eV too wide in TiO₂, whose shell is empty, and in LiCoO₂, whose cobalt has no moment, it is 6.5 eV where HSE06 gives 4.2.", "An electron that might trap itself beside it wasn't sought. Only the nearest neighbours are listed, so longer bonds may be left out.", "The remaining notes are on the crystal's structure and ground state.", "The gap in r²SCAN+rVV10 is typically 20 to 30% too narrow, by our tests."], "structure": {"cell": {"a": 6.882, "c": 7.242}, "sites": [["Pd", "3e", 0.5, 0, 0], ["P", "2d", "1/3", "2/3", 0.3333], ["S", "2d", "1/3", "2/3", 0.5972], ["S", "6i", 0.1794, 0.8206, 0.1872]], "relaxed_in": "r²SCAN+rVV10", "starting_structure": "a measured one from the Crystallography Open Database"}, "values": {"host_band_gap_eV": 3.25, "stable_charges": [0], "transition_levels": []}, "ground_state": {"method": "r²SCAN+rVV10", "program": "our DFT code", "energy_above_hull_meV_per_atom": 0, "magnetic_order": "none"}, "notes_on_the_results": {"notes": ["The defect is neutral at every Fermi level, with no level found in the gap. No positive state was found to be stable in the gap. No negative state was found to be stable in the gap.", "Counting from the valence-band top, the study from r²SCAN+rVV10's energies, in HSE06's gap of 2.6 eV, has no level in the gap.", "At a charge of 0, it has 1 P at 2.27 Å and 2 Pd at 2.45 Å, where S had 1 P at 2.12 Å and 2 Pd at 2.35 Å."]}, "run_times": {"this_property": ["Our DFT code, r²SCAN DFPT permittivity and Born charges with their ground state (13 atoms, 4×4×4 k-mesh, further k-points of its own for the field's response): 11 s on 16 vCPUs (AMD EPYC).", "Our DFT code, RPA@r²SCAN dielectric matrix at one q-point with its ground state (13 atoms, 9 k-points, 1,239 empty bands, 150 eV screening cutoff): 44 s on 16 vCPUs (AMD EPYC).", "Our DFT code, DD-RSH-CAM single point (13 atoms, 48 k-points): 36 s on 16 vCPUs (AMD EPYC).", "Our DFT code, DD-RSH-CAM's screened stand-in single point with band energies (13 atoms, 48 k-points, bands at 1 k-point): 75 s on 16 vCPUs (AMD EPYC).", "Our DFT code, r²SCAN single point, 2 runs (13 atoms): 10 s (48 k-points) and 12 s (144 k-points) on 4 vCPUs (AMD EPYC).", "Our DFT code, r²SCAN single point with band energies, 3 runs (13 atoms): from 9 s (48 k-points, bands at 19 k-points) to 13 s (48 k-points, bands at 40 k-points) on 4 vCPUs (AMD EPYC), summing to 33 s.", "Our DFT code, HSE06 single point (13 atoms, 48 k-points): 34 s on 16 vCPUs (AMD EPYC).", "Our DFT code, r²SCAN DFPT Γ-point phonons, permittivity and Born charges with their ground state (13 atoms, 4×4×4 k-mesh, further k-points of its own for the field's response): 40 s on 16 vCPUs (AMD EPYC).", "pydefect, finite-size charge corrections, 11 runs: 2 s each on 4 vCPUs (Intel Xeon), summing to 22 s.", "Its runs, timed or not, include those on the perfect crystal, and the semilocal search for the defect's structures."]}}